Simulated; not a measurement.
{"formula": "YNi4Pt", "space_group": "F-43m", "property": "magnetocrystalline anisotropy and orbital moments", "method": {"name": "r²SCAN with spin–orbit coupling, by second variation with a local stand-in for r²SCAN's exchange–correlation kernel in the spins' response", "program": "dft", "known_error": "We haven't tested its orbital moments against measurements."}, "notes": ["Orbital moments are means over a site's atoms, within atomic spheres, in second variation, and positive where parallel to the atom's spin.", "The finest k-mesh has 512 points, with 57 empty bands and a smearing of 0.1 eV.", "The remaining notes are on the crystal's structure and ground state.", "r²SCAN can give a metal moments that are too large, or that the real one lacks, and can choose the wrong order."], "structure": {"cell": {"a": 6.874}, "sites": [["Y", "4a", 0, 0, 0], ["Ni", "16e", 0.6228, 0.6228, 0.6228], ["Pt", "4c", 0.25, 0.25, 0.25]], "relaxed_in": "r²SCAN", "starting_structure": "a calculated one from the Alexandria database"}, "values": {"anisotropy_constant_MJ_per_m3": null, "spin_magnetisation_T": 0.3, "orbital_moments_μB": {"spins along a": {"Y": -0.002, "Ni": 0.031, "Pt": 0.081}}}, "ground_state": {"method": "r²SCAN", "program": "dft", "energy_above_hull_meV_per_atom": 99, "magnetic_order": "ferromagnetic"}, "notes_on_the_results": {"notes": ["Spin–orbit coupling is added to the collinear state by second variation. In r²SCAN the spin moments within atomic spheres are Y −0.08, Ni 0.57, Pt 0.19 μB.", "The crystal and its order are cubic, so to second order in the coupling no direction is favoured. The fourth-order constant that is left isn't calculated. In a metal it is usually some hundredths of a MJ/m³, but can be much more where an atom has a large orbital moment.", "The remaining notes are on the crystal's structure and ground state.", "The crystal lies 99 meV per atom above another structure of this formula, one built by analogy with a form of LaNi₄Pt, in space group Cmmm."]}, "run_times": {"this_property": ["r²SCAN single point with force-theorem magnetic anisotropy (6 atoms, 8×8×8 k-mesh, spin-polarised): 43 s on 4 vCPUs (Intel Xeon)."]}}